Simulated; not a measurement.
{"series": "Loss of F from MF2Cl as a radical, in the gas", "what_changes": "the central atom, M", "about": "These values are gathered from the members' own records, and the series may have further members that aren't given here. A pair of members is compared in the methods that have both. The methods disagree on it if two put it in opposite orders, each by more than any stated margin, and it's otherwise too close to tell if one is within that margin. Signs are counted likewise. A percentage is null where the mean size is within the margin. Agreement between methods doesn't show that they're right.", "quantities": [{"quantity": "the reaction's enthalpy at 298 K, in kJ/mol", "methods_and_checks": ["Single points, in Gaussian bases, on PBE0-D3(BJ) structures, with shared vibrational and spin–orbit terms. CCSD(T) is in a triple-zeta basis, with MP2's correction to quadruple zeta. A member may never have been made. The check that follows covers only the members that are marked as within it. On 36 measured main-group bond enthalpies (nearly all to H, halogens or alkyls, and none of them to Ga or In), ωB97M-V is off by a mean of 10 kJ/mol (3.1%), and passes the marks that were set beforehand."], "members": [{"member": "BF2Cl", "ωB97M-V": 706.6, "PBE0-D3(BJ)": 683.4, "r²SCAN-D4": 684.6, "ωB97M(2)": 700.1, "CCSD(T)": 700.9}, {"member": "AlF2Cl", "ωB97M-V": 643.4, "PBE0-D3(BJ)": 615.3, "r²SCAN-D4": 628.2, "ωB97M(2)": 634.4, "CCSD(T)": 646.5}, {"member": "GaF2Cl", "ωB97M-V": 498.5, "PBE0-D3(BJ)": 486.5, "r²SCAN-D4": 495.3, "ωB97M(2)": 503.1, "CCSD(T)": 509.2}, {"member": "InF2Cl", "ωB97M-V": 433.4, "PBE0-D3(BJ)": 416.0, "r²SCAN-D4": 425.6, "ωB97M(2)": 432.6, "CCSD(T)": 431.1}], "agreement": {"margin": 4.0, "all methods": {"on_each_member's_sign": {"agree": 4, "disagree": 0}, "on_each_pair's_order": {"agree": 6, "disagree": 0}}, "PBE0-D3(BJ) against ωB97M-V": {"on_each_member's_sign": {"agree": 4, "disagree": 0}, "on_each_pair's_order": {"agree": 6, "disagree": 0}, "mean_difference": -20.2, "mean_absolute_difference_as_percent_of_the_mean_size": 3.5, "mean_absolute_difference_in_changes_between_members_as_percent_of_their_mean_size": 5.6}, "r²SCAN-D4 against ωB97M-V": {"on_each_member's_sign": {"agree": 4, "disagree": 0}, "on_each_pair's_order": {"agree": 6, "disagree": 0}, "mean_difference": -12.0, "mean_absolute_difference_as_percent_of_the_mean_size": 2.1, "mean_absolute_difference_in_changes_between_members_as_percent_of_their_mean_size": 6.6}, "ωB97M(2) against ωB97M-V": {"on_each_member's_sign": {"agree": 4, "disagree": 0}, "on_each_pair's_order": {"agree": 6, "disagree": 0}, "mean_difference": -2.92, "mean_absolute_difference_as_percent_of_the_mean_size": 0.9, "mean_absolute_difference_in_changes_between_members_as_percent_of_their_mean_size": 4.8}, "CCSD(T) against ωB97M-V": {"on_each_member's_sign": {"agree": 4, "disagree": 0}, "on_each_pair's_order": {"agree": 6, "disagree": 0}, "mean_difference": 1.45, "mean_absolute_difference_as_percent_of_the_mean_size": 1.0, "mean_absolute_difference_in_changes_between_members_as_percent_of_their_mean_size": 5.7}}}, {"quantity": "the length of the bond that breaks, in Å", "methods_and_checks": ["Relaxed in PBE0-D3(BJ), in the DFT code. On 33 measured gas-phase bond lengths, PBE0-D3(BJ) is off by a mean of 0.009 Å (0.5%), and passes the marks that were set beforehand."], "members": [{"member": "BF2Cl", "PBE0-D3(BJ)": 1.311}, {"member": "AlF2Cl", "PBE0-D3(BJ)": 1.631}, {"member": "GaF2Cl", "PBE0-D3(BJ)": 1.72}, {"member": "InF2Cl", "PBE0-D3(BJ)": 1.923}]}]}